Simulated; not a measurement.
{"formula": "BaMn2Sb2", "space_group": "I4/mmm", "property": "sound speeds, the Debye temperature, and rough estimates of the thermal conductivity", "method": {"name": "Christoffel's equation for sound, starting from the crystal as relaxed in PBE+D3", "program": "dft", "in_general": "The elastic constants, from strained cells in the ground state's own method, give the speeds and the Debye temperature. Cahill's model gives the conductivity of a glass, and Slack's formula a rough one for the crystal, with no scattering calculated and the anharmonicity guessed from Poisson's ratio. In our test on 51 measured crystals, with r²SCAN's elastic constants, Slack's was typically off by a factor of 2.6, either way. The ground state's own program gives the stresses. Our own scripts fit the elastic constants to them, and apply the published formulas."}, "caution": "Some of these results are doubtful; see the notes after them.", "values": {"longitudinal_sound_speed_of_a_polycrystal_in_km/s": null, "shear_sound_speed_of_a_polycrystal_in_km/s": null, "Debye_mean_of_the_sound_speeds_in_km/s": null, "highest_sound_speed_in_any_direction_in_km/s": null, "lowest_sound_speed_in_any_direction_in_km/s": null, "acoustic_impedance_of_a_polycrystal_in_MRayl": null, "Debye_temperature_from_the_elastic_constants_in_K": null, "least_lattice_thermal_conductivity_at_300_K_by_Cahill's_model_in_W/(m_K)": null, "lattice_thermal_conductivity_at_300_K_by_Slack's_formula_in_W/(m_K)": null}, "structure": {"cell": {"a": 4.32, "c": 13.944}, "sites": [["Ba", "2a", 0, 0, 0], ["Mn", "4d", 0, 0.5, 0.25], ["Sb", "4e", 0, 0, 0.3644]], "relaxed_in": "PBE+D3", "starting_structure": "a calculated one from the Materials Project"}, "notes_on_the_results": {"notes": ["Sound, from the elastic constants by the DFT code's PBE+D3: not settled. The energy jumps in a strained cell, as it does where the electrons end in another state, so the stresses give no reliable elastic constants."], "on_the_method": {"caveats": ["D3's coefficients change steeply with this crystal's size, which may have given it a false cell, energy, modulus or magnetic order."]}}, "run_times": {"this_calculation": ["PBE+D3 relaxation in a fixed cell for the elastic constants, 5 runs (5 atoms, 16×16×16 k-mesh, spin-polarised): from 27 s (1 step) to 10 min (5 steps) on 16 vCPUs, summing to 22 min."]}}